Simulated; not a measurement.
{"formula": "HgZnSe2", "space_group": "Pna2_1", "property": "point defect", "of": {"defect": "Hg on Zn's site"}, "method": {"name": "HSE06 supercell at one k-point, with the atoms held where r²SCAN+rVV10 left them after a search in PBEsol, and corrected for its size", "program": "VASP 6.6.1, with our DFT code for the band gap and the permittivities, and pydefect 0.10.1 for the correction", "known_error": "This sort of defect wasn't checked systematically, but donors' levels deeper than 0.1 eV were 0.3 eV from measured ones on average, and anion vacancies' 0.5 eV."}, "notes": ["Charges from +2 to −2 were calculated, in a supercell of 48 atoms whose images lie 9.9 Å apart. There, at one mean-value k-point, away from Γ, VASP relaxed 17 defect structures with PBEsol, and then, with r²SCAN+rVV10, the best at each charge that the defect held. A relaxation stops, often at its first step in the second functional, once it is predicted to gain under 4 meV more in the first or 8 meV in the second, and that gain is counted. One that runs out of steps may have up to 50 meV left. The size correction (after Kumagai and Oba) uses a static permittivity of 13.9 to 15.2 by axis.", "An electron that might trap itself beside it wasn't sought. Only the nearest neighbours are listed, so longer bonds may be left out.", "The remaining notes are on the crystal's structure and ground state.", "Without spin–orbit coupling, a narrow gap in r²SCAN+rVV10 of a compound of Sb, Te, Hg or Tl can be too wide as well as too narrow."], "caution": "Some of these results are doubtful; see the notes after them.", "structure": {"cell": {"a": 7.162, "b": 8.323, "c": 6.83}, "sites": [["Hg", "4a", 0.0875, 0.1241, 0], ["Zn", "4a", 0.0788, 0.6255, 0.0027], ["Se", "4a", 0.0678, 0.6113, 0.6452], ["Se", "4a", 0.0963, 0.1387, 0.6113]], "relaxed_in": "r²SCAN+rVV10", "starting_structure": "a calculated one from the Alexandria database"}, "values": {"host_band_gap_eV": 1.07, "stable_charges": [0], "transition_levels": []}, "ground_state": {"method": "r²SCAN+rVV10", "program": "our DFT code", "energy_above_hull_meV_per_atom": 20, "magnetic_order": "none"}, "notes_on_the_results": {"notes": ["VASP then ran HSE06 on one of the defect's structures and on the perfect cell, with the atoms held. Those are the states that were stable in r²SCAN or might become so, and the hybrid hasn't tested any other charge. The valence-band top is the perfect cell's highest level, moved by r²SCAN's step from its k-point to the true top, and the gap of 1.1 eV is HSE06's by our DFT code. These values leave out spin–orbit coupling, which narrows the ground state's gap by 0.10 eV.", "The defect is neutral at every Fermi level, with no level found in the gap. No positive state was found to be stable in the gap. No negative state was found to be stable in the gap.", "Counting from the valence-band top, the study from r²SCAN+rVV10's energies, in the same gap, has no level in the gap.", "At a charge of 0, it has 4 Se at 2.62 Å, where Zn had 4 Se at 2.44 Å.", "Another form of this crystal is 3 meV per atom lower, so this one may be unstable to a distortion that this supercell can't hold."]}, "run_times": {"this_property": ["Our DFT code, r²SCAN single point, 2 runs (16 atoms): 31 s (36 k-points) and 46 s (96 k-points) on 4 vCPUs (AMD EPYC).", "Our DFT code, r²SCAN single point with band energies (16 atoms, 72 k-points, bands at 93 k-points): 37 s on 16 vCPUs (AMD EPYC).", "Our DFT code, r²SCAN single point with band energies, 2 runs (16 atoms, bands at 4 k-points): 30 s (54 k-points) and 61 s (72 k-points) on 4 vCPUs (AMD EPYC).", "Our DFT code, HSE06 single point (16 atoms, 54 k-points): 2.6 min on 32 vCPUs (AMD EPYC).", "Our DFT code, r²SCAN DFPT Γ-point phonons, permittivity and Born charges with their ground state (16 atoms, 96 k-points, further k-points of its own for the field's response): 5.2 min on 16 vCPUs (AMD EPYC).", "pydefect, finite-size charge corrections, 14 runs: 2 s each on 4 vCPUs, summing to 28 s.", "Its runs, timed or not, include those on the perfect crystal, and the semilocal search for the defect's structures."]}}